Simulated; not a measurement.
{"material": "amorphous Si₆₈La₂₆B₆ oxynitride with 45% N", "nominal_atomic_percent": {"B": 2.4, "La": 10.39, "N": 27.01, "O": 33.02, "Si": 27.18}, "how_its_cells_were_made": "The learned potential PET-MAD-S 1.6 cooled 6 melts of about 100 atoms (starting temperature 4000 to 4400 K) at 110 to 120 K/ps, with its pressure corrected to DFT's, to 45% of their starting temperature, and then to 300 K in a few ps. VASP, in r²SCAN+rVV10 without spin, then relaxed each glass's atoms and volume at 0 K. Springs kept the hot anions from pairing. So fast a quench leaves more disorder than a real glass has, and the composition may really crystallise or unmix.", "cell": "Number 3 of 6. One cell's values scatter about the glass's.", "atoms_in_the_cell": {"B": 3, "La": 10, "N": 27, "O": 33, "Si": 27}, "structure": {"method": "A learned potential's quench, last relaxed in r²SCAN+rVV10 by our DFT code.", "cubic_cell_side_angstrom": 10.961, "positions_angstrom": {"B": [[6.56, 2.02, 4.12], [8.69, 2.2, 3.19], [2.6, 2.81, 5.24]], "La": [[6.89, 9.97, 4.58], [4.27, 4.05, 2.87], [0.6, 5.39, 2.33], [2.72, 3.6, 8.91], [4.14, 6.97, 0.87], [9.0, 3.55, 0.2], [5.68, 4.28, 6.36], [0.1, 6.7, 9.85], [9.22, 4.71, 6.97], [3.27, 0.51, 6.56]], "N": [[1.28, 2.02, 5.5], [4.56, 7.99, 8.79], [7.94, 1.83, 4.46], [9.26, 6.14, 2.89], [6.86, 6.34, 8.02], [4.95, 4.92, 0.74], [4.04, 6.42, 3.21], [9.59, 10.79, 4.98], [1.36, 10.43, 4.35], [5.56, 1.71, 7.76], [3.13, 1.73, 4.09], [3.79, 10.41, 10.12], [4.55, 2.39, 10.26], [9.09, 3.47, 2.81], [5.16, 6.87, 5.93], [0.7, 1.5, 2.44], [6.39, 10.24, 8.9], [2.83, 8.24, 5.07], [9.71, 2.24, 6.7], [0.75, 4.17, 7.09], [4.17, 10.09, 3.57], [8.66, 1.16, 2.08], [5.99, 1.06, 3.11], [3.56, 1.21, 1.61], [10.34, 1.51, 10.85], [2.05, 1.73, 10.74], [1.12, 1.76, 8.32]], "O": [[0.95, 10.45, 9.9], [5.73, 3.01, 4.49], [2.22, 3.67, 1.78], [2.26, 8.19, 9.87], [8.39, 9.84, 10.61], [2.5, 5.85, 9.87], [5.96, 8.68, 0.07], [2.26, 4.15, 4.65], [1.98, 8.78, 2.41], [10.52, 4.56, 4.66], [10.92, 4.85, 0.32], [8.95, 5.12, 9.38], [7.81, 1.48, 9.46], [7.89, 4.87, 5.03], [4.12, 5.76, 8.01], [3.44, 2.98, 6.39], [7.69, 0.29, 6.66], [8.03, 8.1, 4.47], [8.07, 7.2, 10.54], [0.18, 7.55, 1.11], [5.36, 10.32, 6.38], [1.1, 6.34, 5.3], [1.93, 7.17, 7.58], [7.44, 3.41, 7.5], [8.03, 8.47, 1.91], [9.46, 7.23, 8.27], [2.42, 9.86, 7.79], [6.5, 0.32, 0.48], [6.57, 2.81, 1.21], [6.64, 3.74, 9.79], [0.27, 8.67, 6.0], [10.68, 10.2, 1.46], [10.41, 8.61, 3.43]], "Si": [[10.8, 9.73, 4.84], [8.89, 1.13, 5.79], [7.38, 0.03, 10.06], [0.7, 1.13, 9.85], [5.13, 9.37, 9.65], [6.75, 2.52, 8.66], [10.3, 0.84, 1.44], [3.69, 1.08, 10.85], [5.36, 6.92, 7.64], [0.39, 8.86, 2.0], [4.1, 7.13, 4.71], [8.99, 4.79, 3.86], [4.22, 0.73, 3.1], [6.25, 0.21, 7.43], [0.38, 2.43, 6.94], [5.53, 3.52, 0.03], [6.97, 1.28, 1.69], [2.66, 9.41, 3.81], [8.85, 7.7, 3.17], [3.07, 6.99, 8.79], [1.4, 1.17, 4.02], [2.02, 2.09, 1.46], [1.56, 7.69, 6.09], [8.17, 6.55, 9.0], [2.31, 9.76, 9.38], [0.97, 4.75, 5.52], [7.63, 8.54, 0.33]]}}, "density": {"method": "The volume that VASP's r²SCAN+rVV10 gave after the learned potential's quench.", "known_error": "It was 4% from the measured density (root mean square) in 45 oxide glasses and dense films.", "g_per_cm3": 3.89}, "thermal_conductivity": {"method": "Calculated by the harmonic theory of Allen and Feldman, in r²SCAN+rVV10 without spin, by our plane-wave PAW DFT code. That relaxed the cell's atoms again at its volume, to 0.003 eV/Å, and found its force constants by perturbation theory, at 500 eV and Γ. They were interpolated to 4×4×4 wavevectors, with the long-ranged forces of the Born charges. A mode's diffusivity sums its couplings to the others by the heat flux, and we gave that sum's delta function a Gaussian's standard deviation of 1.5 meV, which is four spacings of the lower half of the modes. The modes have Bose–Einstein statistics, and the structure is frozen at every temperature. Anharmonicity, the long free paths of sound waves, any electrons' heat and a film's interfaces are left out.", "known_error": "It usually reads low, and it failed its check on films. For about 55 bulk oxide glasses at room temperature, it gave a median 0.8 of the measured value, and 0.65 to 1.1 for eight in ten. About a quarter of those were measured as diffusivities, which we multiplied by our own heat capacities. For 19 oxide and nitride films the median was 0.8 too, but that range was 0.5 to 1.6, and it predicted the changes between one laboratory's films no better than assuming none. In–Zn and In–Ga–Zn oxides read 0.45 to 0.75, and no oxide of Hf or Zr could be checked. Other temperatures are nearly unchecked, and the cold values can be much lower still, as Si₃N₄'s was at 100 K.", "at_300_k_w_per_m_k": 0.769, "along_x_y_and_z_at_300_k_w_per_m_k": [0.735, 0.768, 0.804], "by_temperature_w_per_m_k": {"100 K": 0.341, "150 K": 0.498, "200 K": 0.616, "250 K": 0.703, "300 K": 0.769, "400 K": 0.858, "500 K": 0.913, "600 K": 0.948}}, "dielectric_response": {"method": "Perturbation theory in r²SCAN+rVV10 by our DFT code, on a shifted 2×2×2 mesh, with the ions' part from the harmonic modes at Γ. One soft mode can dominate that part in a cell.", "known_error": "These weren't themselves checked against measurements. In 356 oxide cells both constants were a median 2% above those of a method in VASP, whose static constant erred by about 25% against measured oxides. That one was 1.6 to 1.8 times too high for five of nine films with much La or Zr, and only 0.4 to 0.6 of the four highest measured constants, those of Nb₂O₅, SrTa₂O₆, LaLuO₃ and a bismuth borate.", "electronic_dielectric_constant": 3.66, "static_dielectric_constant": 11.6, "mean_born_charges_e": {"B": 1.98, "La": 3.95, "N": -2.42, "O": -2.08, "Si": 3.28}}, "run_times": ["r²SCAN+rVV10 relaxation, perturbation theory with a field and Allen–Feldman sums in our DFT code (100 atoms): 471 s on 16 vCPUs (AMD EPYC)."]}